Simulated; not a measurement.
{"formula": "Sr2TmMoO6", "space_group": "C2/m", "property": "refractive index and optical absorption", "method": {"name": "r²SCAN+U by independent particles, moved to HSE06's gap, without excitons, local fields, phonons or spin–orbit coupling", "program": "our DFT code", "known_error": "We have no test on magnets or with 4f electrons held in the core, and in our tests on 54 other crystals with direct gaps over 1.2 eV, it missed the refractive index measured below the gap by 3% on average."}, "notes": ["In a magnet one shift for all transitions is crude, and those within an ion's own shell, which colour many such crystals, are missing. The 4f electrons of Tm are held in the core, so every transition from or to them is missing, and the real crystal can absorb light below these onsets.", "The onsets share the error of HSE06's gap. In our one test on a magnet of a 4d or 5d metal HSE06's gap was about 2 eV wider than the measured one, and in 44 magnetic insulators of 3d metals it missed by 0.7 eV on average.", "The remaining notes are on the crystal's structure and ground state.", "Tm is calculated as trivalent, with its 4f electrons held in the core, so their moment and levels are left out. Its PAW file is pslibrary's, regenerated with an added f projector that was set by agreement with VASP.", "Tm's empty 4f level may really lie below the conduction band, and narrow the gap.", "The gap in r²SCAN+U may be too narrow, but a U on Mo or W can also open a gap in a crystal that is really a metal.", "r²SCAN+U can choose the wrong magnetic order, or give one to a crystal that really has none.", "A U can give moments to a compound with one d electron that really has none, as it does the metal SrVO₃, and VO₂, whose ions really pair."], "caution": "Some of these results are doubtful; see the notes after them.", "values": {"refractive_index_at_long_wavelengths": 2.14, "electronic_permittivity": 4.59, "refractive_index_at_589_nm": 2.23, "refractive_index_at_589_nm_by_polarisation": {"at 29° from b": 2.2, "at 38° from c": 2.2, "at 62° from a": 2.27}, "birefringence_at_long_wavelengths": 0.077, "birefringence_at_589_nm": 0.078, "abbe_number": null, "onset_of_direct_absorption_at_1_per_μm_eV": 3.23, "onset_above_band_gap_eV": 1.77, "onset_of_direct_absorption_at_10_per_μm_eV": 3.28, "direct_absorption_at_589_nm_per_μm": 0.46, "efficiency_of_an_ideal_solar_cell_0.5_μm_thick_by_direct_absorption_percent": 8.6}, "structure": {"cell": {"a": 9.898, "b": 5.825, "c": 5.845, "beta": 125.81}, "sites": [["Sr", "4i", 0.2483, 0, 0.7347], ["Tm", "2a", 0, 0, 0], ["Mo", "2d", 0, 0.5, 0.5], ["O", "4i", 0.2694, 0, 0.1891], ["O", "8j", 0.0451, 0.2589, 0.3064]], "relaxed_in": "r²SCAN+U (U = 2.7 eV on Mo)", "starting_structure": "a calculated one from the Alexandria database"}, "ground_state": {"method": "r²SCAN+U", "program": "our DFT code", "energy_above_hull_meV_per_atom": 0, "magnetic_order_without_4f_moments": "antiferromagnetic"}, "notes_on_the_results": {"notes": ["Every transition is moved up by 0.36 eV, which makes the least direct gap 1.49 eV, as in HSE06. The band gap in HSE06 is 1.46 eV, and without phonons nothing is absorbed between the two.", "The transition across r²SCAN+U's least direct gap is forbidden or nearly so: its Kane energy 2|p|²/m is under 0.01 eV. The first transition at that point whose mean Kane energy is 1 eV or more lies 2.61 eV higher.", "Direct absorption that is under 1 per μm, but can still matter in a thick piece, begins at the least direct gap of 1.49 eV.", "Some polarisation reaches 1 per μm at 2.58 eV, but from 2.87 to 3.22 eV none does, and only at 3.40 eV do they all. The first polarisation lies at 27° from c and the last nearly perpendicular to the bc plane, 64° apart. In between, the strongest absorption falls back to 0.00 per μm, at 3.16 eV.", "Up to 8 eV, the mean ε₂, smoothed by 0.1 eV, has peaks of 1.3 at 3.3 eV and 3.5 at 4.4 eV.", "Light of 589 nm lies above the direct gap, so the index there is the real part of a complex one, which we haven't tested and which can change fast with the wavelength. The mean index rises by 0.0852 from 656 to 486 nm, for an Abbe number of 14.4, which doesn't count, since the crystal absorbs at or near those wavelengths.", "Sunlight (AM1.5G) offers 30.3 mA/cm² above the band gap of 1.46 eV, of which a film 500 nm thick on a mirror, with no reflection at its front, absorbs 8.3. With only the radiative loss of a perfect absorber with that gap, a film's efficiency would be 8.6%.", "A weaker band lies below the main absorption, and the onset at 1 per μm may be either's.", "HSE06 can hold up moments and open a false gap in a compound of a 4d or 5d metal that is really a metal, as many ruthenates and molybdates are."]}, "run_times": {"this_property": ["Our DFT code, HSE06 single point with band energies, 2 runs (20 atoms, 24 k-points, bands at 5 k-points, spin-polarised): 7.0 to 7.9 min each on 16 vCPUs (Intel Xeon).", "Our DFT code, PBEsol+U single point, 2 runs (20 atoms, 8 k-points, spin-polarised): 21 to 33 s each on 4 vCPUs (Intel Xeon).", "Our DFT code, PBEsol+U search for the lowest filling of the orbitals (20 atoms, 8 k-points, spin-polarised, light settings): 1.8 min on 4 vCPUs (Intel Xeon).", "Our DFT code, r²SCAN+U single point with independent-particle optics (20 atoms, 150 k-points, 181 bands, k·p interpolation between the k-points, spin-polarised): 3.5 min on 16 vCPUs (Intel Xeon).", "Our DFT code, r²SCAN+U single point with independent-particle optics (20 atoms, 150 k-points, 1 k-point for the optics, 66 empty bands, spin-polarised): 2.6 min on 16 vCPUs (Intel Xeon).", "Together these used 5.8 vCPU-hours."]}}